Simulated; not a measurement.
{"material": "amorphous Ti₀.₉B₀.₁O₁.₄₂N₀.₃₅ on GaN", "family": "amorphous insulators on GaN and silicon carbide", "design": {"channel": "GaN", "host": "Ti", "guest": "B", "share": 0.1, "nitrogen": 0.2}, "what": "one periodic stack of amorphous Ti₀.₉B₀.₁O₁.₄₂N₀.₃₅ and GaN(0001), with two interfaces", "formula": "Ga120Ti37B4H18N136O65", "method": "Quenched from the melt with the learned potential PET-MAD, and partly relaxed in r²SCAN with the channel's inner planes held. The barriers use this stack's line-up, HSE06 edges for the channel, and dielectric-dependent PBE0 edges for the vibrating glass. The channel is two mirrored halves, whose backs are capped with hydrogen and face each other across a gap.", "check_against_measurements": {"summary": "Barriers for holes were compared with 18 photoemission values from three groups, mostly of simple oxides on GaN. A change of insulator within one group's values was 0.63 eV off, against 1.03 eV for predicting no change, but among the metal oxides alone it was hardly better than predicting no change. Barriers for electrons failed the same check (1.6 eV off, no better than no change), and oxynitrides, the interface's own dipole and the other properties are unchecked.", "properties": {"barrier for holes": {"bar": "missed, with an error in a change of 0.63 eV, where 0.5 was allowed and predicting no change gives 1.03", "least_change_taken_as_resolved": "0.65 eV"}}, "failed": {"barrier for electrons": "an error in a change of 1.63 eV, against a bar of 0.50 and 1.60 for predicting no change"}}, "known_limit": "Against 12 measured cases on GaN and SiC, ten of this method's conduction edges were within about 0.8 eV, as often high as low. MgO's was about 3 eV too low, and that of an oxide of Al and Ti 1.5 eV too high. So a change in the barrier for electrons between insulators was no better than predicting none.", "caveats": ["By our own rule, a cell is partly crystallised if its cations' strongest Bragg peak is over half a perfect crystal's. Glassy ones have 0.15 to 0.4 of it, and some lie between.", "The hybrid's gaps of these glasses can miss those of real films by about 2 eV either way. Silica's is 9.9 eV against a measured 8.9 (Afanas'ev and Stesmans, 2000), and MgO's barriers on GaN are 2.3 eV for holes and 0.1 for electrons, against a measured 1.2 and 2.8 (Supardan and colleagues, 2019)."], "against_photoemission": "This very pair wasn't compared. In the check's TiO₂ on GaN, the insulator's conduction edge over the channel's valence edge is 0.53 eV above one group's measured value, and the barrier for holes is 0.34 eV above one group's measured value. Nitrogen moves the valence edge, and this design may miss by another amount.", "quench_ps": 13.8, "partly_crystallised": false, "strongest_bragg_peak_of_the_cations": 0.218, "barriers_ev": {"electrons": 0.264, "holes": 0.095}, "r2scan_gap_at_one_k_point_ev": 1.716, "largest_force_left_ev_angstrom": 0.039, "structure_from_learned_potential": {"lattice_angstrom": [[9.567, 5.524, 0.0], [-9.567, 5.524, 0.0], [0.0, 0.0, 45.886]], "sites_fractional": [["Ga", 0.9986, 0.5049, 0.6097], ["Ga", 0.1722, 0.8362, 0.6109], ["Ga", 0.9983, 0.0035, 0.6122], ["Ga", 0.1661, 0.3327, 0.6112], ["Ga", 0.3313, 0.6694, 0.6101], ["Ga", 0.3273, 0.1639, 0.6135], ["Ga", 0.4978, 0.504, 0.6106], ["Ga", 0.6677, 0.8363, 0.6101], ["Ga", 0.5005, 0.0079, 0.6126], ["Ga", 0.67, 0.3373, 0.6115], ["Ga", 0.8298, 0.6659, 0.6142], ["Ga", 0.8289, 0.165, 0.611], ["N", 0.1662, 0.6689, 0.5962], ["N", 0.3342, 0.0043, 0.5968], ["N", 0.1649, 0.1666, 0.5972], ["N", 0.3296, 0.5018, 0.597], ["N", 0.4999, 0.8386, 0.5986], ["N", 0.4974, 0.3333, 0.5999], ["N", 0.667, 0.6687, 0.597], ["N", 0.8339, 0.0022, 0.5966], ["N", 0.6666, 0.17, 0.5967], ["N", 0.8316, 0.504, 0.5965], ["N", 0.0003, 0.8347, 0.6003], ["N", 0.9981, 0.3343, 0.599], ["Ga", 0.1667, 0.6672, 0.5542], ["Ga", 0.3338, 0.001, 0.5549], ["Ga", 0.1667, 0.1662, 0.555], ["Ga", 0.3327, 0.5001, 0.5546], ["Ga", 0.5002, 0.8347, 0.5552], ["Ga", 0.4994, 0.3326, 0.5558], ["Ga", 0.6674, 0.6669, 0.5549], ["Ga", 0.8339, 0.0005, 0.5545], ["Ga", 0.6665, 0.167, 0.5548], ["Ga", 0.8326, 0.5007, 0.5547], ["Ga", 0.9996, 0.8331, 0.556], ["Ga", 0.9997, 0.3332, 0.5553], ["N", 0.0, 0.5, 0.5409], ["N", 0.1667, 0.8333, 0.5409], ["N", 0.0, 0.0, 0.5409], ["N", 0.1667, 0.3333, 0.5409], ["N", 0.3333, 0.6667, 0.5409], ["N", 0.3333, 0.1667, 0.5409], ["N", 0.5, 0.5, 0.5409], ["N", 0.6667, 0.8333, 0.5409], ["N", 0.5, 0.0, 0.5409], ["N", 0.6667, 0.3333, 0.5409], ["N", 0.8333, 0.6667, 0.5409], ["N", 0.8333, 0.1667, 0.5409], ["Ga", 0.0, 0.5, 0.4983], ["Ga", 0.1667, 0.8333, 0.4983], ["Ga", 0.0, 0.0, 0.4983], ["Ga", 0.1667, 0.3333, 0.4983], ["Ga", 0.3333, 0.6667, 0.4983], ["Ga", 0.3333, 0.1667, 0.4983], ["Ga", 0.5, 0.5, 0.4983], ["Ga", 0.6667, 0.8333, 0.4983], ["Ga", 0.5, 0.0, 0.4983], ["Ga", 0.6667, 0.3333, 0.4983], ["Ga", 0.8333, 0.6667, 0.4983], ["Ga", 0.8333, 0.1667, 0.4983], ["N", 0.1667, 0.6667, 0.4843], ["N", 0.3333, 1.0, 0.4843], ["N", 0.1667, 0.1667, 0.4843], ["N", 0.3333, 0.5, 0.4843], ["N", 0.5, 0.8333, 0.4843], ["N", 0.5, 0.3333, 0.4843], ["N", 0.6667, 0.6667, 0.4843], ["N", 0.8333, 1.0, 0.4843], ["N", 0.6667, 0.1667, 0.4843], ["N", 0.8333, 0.5, 0.4843], ["N", 0.0, 0.8333, 0.4843], ["N", 1.0, 0.3333, 0.4843], ["Ga", 0.1667, 0.6667, 0.4417], ["Ga", 0.3333, 1.0, 0.4417], ["Ga", 0.1667, 0.1667, 0.4417], ["Ga", 0.3333, 0.5, 0.4417], ["Ga", 0.5, 0.8333, 0.4417], ["Ga", 0.5, 0.3333, 0.4417], ["Ga", 0.6667, 0.6667, 0.4417], ["Ga", 0.8333, 1.0, 0.4417], ["Ga", 0.6667, 0.1667, 0.4417], ["Ga", 0.8333, 0.5, 0.4417], ["Ga", 0.0, 0.8333, 0.4417], ["Ga", 1.0, 0.3333, 0.4417], ["N", 0.0, 0.5, 0.4277], ["N", 0.1667, 0.8333, 0.4277], ["N", 0.0, 0.0, 0.4277], ["N", 0.1667, 0.3333, 0.4277], ["N", 0.3333, 0.6667, 0.4277], ["N", 0.3333, 0.1667, 0.4277], ["N", 0.5, 0.5, 0.4277], ["N", 0.6667, 0.8333, 0.4277], ["N", 0.5, 0.0, 0.4277], ["N", 0.6667, 0.3333, 0.4277], ["N", 0.8333, 0.6667, 0.4277], ["N", 0.8333, 0.1667, 0.4277], ["Ga", 0.0, 0.5, 0.3851], ["Ga", 0.1667, 0.8333, 0.3851], ["Ga", 0.0, 0.0, 0.3851], ["Ga", 0.1667, 0.3333, 0.3851], ["Ga", 0.3333, 0.6667, 0.3851], ["Ga", 0.3333, 0.1667, 0.3851], ["Ga", 0.5, 0.5, 0.3851], ["Ga", 0.6667, 0.8333, 0.3851], ["Ga", 0.5, 0.0, 0.3851], ["Ga", 0.6667, 0.3333, 0.3851], ["Ga", 0.8333, 0.6667, 0.3851], ["Ga", 0.8333, 0.1667, 0.3851], ["N", 0.1667, 0.6667, 0.3711], ["N", 0.3333, 1.0, 0.3711], ["N", 0.1667, 0.1667, 0.3711], ["N", 0.3333, 0.5, 0.3711], ["N", 0.5, 0.8333, 0.3711], ["N", 0.5, 0.3333, 0.3711], ["N", 0.6667, 0.6667, 0.3711], ["N", 0.8333, 1.0, 0.3711], ["N", 0.6667, 0.1667, 0.3711], ["N", 0.8333, 0.5, 0.3711], ["N", 0.0, 0.8333, 0.3711], ["N", 1.0, 0.3333, 0.3711], ["H", 0.3333, 1.0, 0.3489], ["H", 0.1667, 0.1667, 0.3489], ["H", 0.3333, 0.5, 0.3489], ["H", 0.5, 0.8333, 0.3489], ["H", 0.6667, 0.6667, 0.3489], ["H", 0.6667, 0.1667, 0.3489], ["H", 0.8333, 0.5, 0.3489], ["H", 0.0, 0.8333, 0.3489], ["H", 1.0, 0.3333, 0.3489], ["Ga", 0.9965, 0.4947, 0.9954], ["Ga", 0.1685, 0.8299, 0.0006], ["Ga", 0.9996, 0.9942, 0.0006], ["Ga", 0.1643, 0.3312, 0.0069], ["Ga", 0.3326, 0.6668, 0.0013], ["Ga", 0.3336, 0.1635, 0.9972], ["Ga", 0.5011, 0.5014, 0.998], ["Ga", 0.6661, 0.8331, 0.0044], ["Ga", 0.5008, 0.9984, 0.9987], ["Ga", 0.664, 0.3298, 0.9994], ["Ga", 0.8322, 0.6644, 0.9982], ["Ga", 0.8336, 0.1627, 0.0007], ["N", 0.1615, 0.6589, 0.0133], ["N", 0.3343, 0.9999, 0.0141], ["N", 0.1668, 0.1638, 0.0131], ["N", 0.333, 0.4985, 0.0138], ["N", 0.4984, 0.8336, 0.0155], ["N", 0.496, 0.3333, 0.0127], ["N", 0.6665, 0.6638, 0.0142], ["N", 0.8367, 0.998, 0.0155], ["N", 0.6678, 0.1643, 0.0136], ["N", 0.8317, 0.4973, 0.0123], ["N", 0.9999, 0.8287, 0.0137], ["N", 0.998, 0.3314, 0.0143], ["Ga", 0.165, 0.665, 0.056], ["Ga", 0.3339, 0.0002, 0.0562], ["Ga", 0.1673, 0.1646, 0.0569], ["Ga", 0.3354, 0.5015, 0.0571], ["Ga", 0.4995, 0.8344, 0.0573], ["Ga", 0.4993, 0.3333, 0.0556], ["Ga", 0.6671, 0.6654, 0.0566], ["Ga", 0.8344, 0.0004, 0.0574], ["Ga", 0.6662, 0.166, 0.0562], ["Ga", 0.8334, 0.4997, 0.0553], ["Ga", 0.9997, 0.8319, 0.0563], ["Ga", 0.9982, 0.3339, 0.0571], ["N", 0.0, 0.5, 0.0705], ["N", 0.1667, 0.8333, 0.0705], ["N", 0.0, 0.0, 0.0705], ["N", 0.1667, 0.3333, 0.0705], ["N", 0.3333, 0.6667, 0.0705], ["N", 0.3333, 0.1667, 0.0705], ["N", 0.5, 0.5, 0.0705], ["N", 0.6667, 0.8333, 0.0705], ["N", 0.5, 0.0, 0.0705], ["N", 0.6667, 0.3333, 0.0705], ["N", 0.8333, 0.6667, 0.0705], ["N", 0.8333, 0.1667, 0.0705], ["Ga", 0.0, 0.5, 0.1132], ["Ga", 0.1667, 0.8333, 0.1132], ["Ga", 0.0, 0.0, 0.1132], ["Ga", 0.1667, 0.3333, 0.1132], ["Ga", 0.3333, 0.6667, 0.1132], ["Ga", 0.3333, 0.1667, 0.1132], ["Ga", 0.5, 0.5, 0.1132], ["Ga", 0.6667, 0.8333, 0.1132], ["Ga", 0.5, 0.0, 0.1132], ["Ga", 0.6667, 0.3333, 0.1132], ["Ga", 0.8333, 0.6667, 0.1132], ["Ga", 0.8333, 0.1667, 0.1132], ["N", 0.1667, 0.6667, 0.1272], ["N", 0.3333, 1.0, 0.1272], ["N", 0.1667, 0.1667, 0.1272], ["N", 0.3333, 0.5, 0.1272], ["N", 0.5, 0.8333, 0.1272], ["N", 0.5, 0.3333, 0.1272], ["N", 0.6667, 0.6667, 0.1272], ["N", 0.8333, 1.0, 0.1272], ["N", 0.6667, 0.1667, 0.1272], ["N", 0.8333, 0.5, 0.1272], ["N", 0.0, 0.8333, 0.1272], ["N", 1.0, 0.3333, 0.1272], ["Ga", 0.1667, 0.6667, 0.1698], ["Ga", 0.3333, 1.0, 0.1698], ["Ga", 0.1667, 0.1667, 0.1698], ["Ga", 0.3333, 0.5, 0.1698], ["Ga", 0.5, 0.8333, 0.1698], ["Ga", 0.5, 0.3333, 0.1698], ["Ga", 0.6667, 0.6667, 0.1698], ["Ga", 0.8333, 1.0, 0.1698], ["Ga", 0.6667, 0.1667, 0.1698], ["Ga", 0.8333, 0.5, 0.1698], ["Ga", 0.0, 0.8333, 0.1698], ["Ga", 1.0, 0.3333, 0.1698], ["N", 0.0, 0.5, 0.1838], ["N", 0.1667, 0.8333, 0.1838], ["N", 0.0, 0.0, 0.1838], ["N", 0.1667, 0.3333, 0.1838], ["N", 0.3333, 0.6667, 0.1838], ["N", 0.3333, 0.1667, 0.1838], ["N", 0.5, 0.5, 0.1838], ["N", 0.6667, 0.8333, 0.1838], ["N", 0.5, 0.0, 0.1838], ["N", 0.6667, 0.3333, 0.1838], ["N", 0.8333, 0.6667, 0.1838], ["N", 0.8333, 0.1667, 0.1838], ["Ga", 0.0, 0.5, 0.2264], ["Ga", 0.1667, 0.8333, 0.2264], ["Ga", 0.0, 0.0, 0.2264], ["Ga", 0.1667, 0.3333, 0.2264], ["Ga", 0.3333, 0.6667, 0.2264], ["Ga", 0.3333, 0.1667, 0.2264], ["Ga", 0.5, 0.5, 0.2264], ["Ga", 0.6667, 0.8333, 0.2264], ["Ga", 0.5, 0.0, 0.2264], ["Ga", 0.6667, 0.3333, 0.2264], ["Ga", 0.8333, 0.6667, 0.2264], ["Ga", 0.8333, 0.1667, 0.2264], ["N", 0.1667, 0.6667, 0.2404], ["N", 0.3333, 1.0, 0.2404], ["N", 0.1667, 0.1667, 0.2404], ["N", 0.3333, 0.5, 0.2404], ["N", 0.5, 0.8333, 0.2404], ["N", 0.5, 0.3333, 0.2404], ["N", 0.6667, 0.6667, 0.2404], ["N", 0.8333, 1.0, 0.2404], ["N", 0.6667, 0.1667, 0.2404], ["N", 0.8333, 0.5, 0.2404], ["N", 0.0, 0.8333, 0.2404], ["N", 1.0, 0.3333, 0.2404], ["H", 0.3333, 1.0, 0.2626], ["H", 0.1667, 0.1667, 0.2626], ["H", 0.3333, 0.5, 0.2626], ["H", 0.5, 0.8333, 0.2626], ["H", 0.6667, 0.6667, 0.2626], ["H", 0.6667, 0.1667, 0.2626], ["H", 0.8333, 0.5, 0.2626], ["H", 0.0, 0.8333, 0.2626], ["H", 1.0, 0.3333, 0.2626], ["O", 0.5611, 0.8434, 0.7489], ["O", 0.9957, 0.9776, 0.9591], ["O", 0.9021, 0.0572, 0.9081], ["Ti", 0.1717, 0.9798, 0.9374], ["B", 0.0216, 0.8567, 0.8244], ["Ti", 0.7264, 0.6642, 0.7924], ["O", 0.4828, 0.3532, 0.7515], ["N", 0.3268, 0.6665, 0.804], ["Ti", 0.2377, 0.5084, 0.778], ["O", 0.7178, 0.3462, 0.6511], ["N", 0.2919, 0.9384, 0.9124], ["O", 0.3639, 0.6952, 0.9618], ["Ti", 0.4766, 0.3293, 0.7116], ["Ti", 0.8016, 0.9304, 0.8182], ["N", 0.2413, 0.7809, 0.754], ["O", 0.1222, 0.0278, 0.9008], ["N", 0.8843, 0.7982, 0.811], ["Ti", 0.8693, 0.5234, 0.673], ["O", 0.2942, 0.1138, 0.714], ["N", 0.3154, 0.137, 0.9557], ["O", 0.6958, 0.163, 0.8429], ["O", 0.1173, 0.2146, 0.7533], ["O", 0.9999, 0.5459, 0.6488], ["N", 0.4358, 0.9515, 0.8076], ["Ti", 0.9195, 0.4109, 0.7738], ["O", 0.9952, 0.2064, 0.6928], ["O", 0.5778, 0.2475, 0.9022], ["B", 0.6625, 0.3907, 0.8932], ["Ti", 0.8226, 0.9973, 0.6743], ["Ti", 0.1627, 0.1787, 0.6764], ["O", 0.6169, 0.4947, 0.6998], ["O", 0.533, 0.2017, 0.6971], ["O", 0.3013, 0.8006, 0.6932], ["Ti", 0.6358, 0.1365, 0.8059], ["N", 0.4841, 0.9955, 0.9572], ["O", 0.7564, 0.3135, 0.7904], ["Ti", 0.3225, 0.0421, 0.8174], ["Ti", 0.0843, 0.7717, 0.7737], ["Ti", 0.6561, 0.6618, 0.6739], ["N", 0.7975, 0.6355, 0.6553], ["O", 0.6142, 0.2872, 0.9612], ["O", 0.6688, 0.8507, 0.9639], ["Ti", 0.4509, 0.5894, 0.8206], ["Ti", 0.9923, 0.0399, 0.8762], ["B", 0.2806, 0.7672, 0.664], ["N", 0.3042, 0.4092, 0.8019], ["O", 0.6746, 0.5015, 0.9077], ["O", 0.7042, 0.0579, 0.7028], ["O", 0.8227, 0.6702, 0.9582], ["O", 0.1873, 0.7256, 0.8643], ["N", 0.5076, 0.0548, 0.653], ["N", 0.793, 0.9324, 0.8571], ["O", 0.9869, 0.0357, 0.6526], ["Ti", 0.334, 0.5129, 0.6768], ["Ti", 0.3615, 0.042, 0.6765], ["O", 0.4846, 0.7879, 0.8536], ["O", 0.0942, 0.4933, 0.7464], ["Ti", 0.5277, 0.7044, 0.9426], ["O", 0.5551, 0.0567, 0.7587], ["O", 0.0337, 0.3605, 0.7939], ["O", 0.7007, 0.7767, 0.9136], ["O", 0.8538, 0.1347, 0.9619], ["Ti", 0.7227, 0.2219, 0.8811], ["Ti", 0.8072, 0.6774, 0.9201], ["O", 0.8506, 0.356, 0.6958], ["Ti", 0.1647, 0.6563, 0.718], ["Ti", 0.2449, 0.3151, 0.8401], ["Ti", 0.6707, 0.1833, 0.6737], ["Ti", 0.555, 0.6832, 0.7346], ["O", 0.1824, 0.8315, 0.9605], ["O", 0.4623, 0.7747, 0.9127], ["O", 0.4879, 0.5448, 0.6494], ["O", 0.7881, 0.125, 0.6508], ["O", 0.0455, 0.8917, 0.7526], ["O", 0.9794, 0.7552, 0.9039], ["Ti", 0.3489, 0.841, 0.9384], ["Ti", 0.4176, 0.857, 0.7719], ["O", 0.0465, 0.9131, 0.8522], ["O", 0.2776, 0.1226, 0.7784], ["O", 0.6308, 0.7541, 0.8057], ["O", 0.3881, 0.5679, 0.7534], ["O", 0.3124, 0.6731, 0.6512], ["O", 0.3818, 0.4899, 0.8539], ["Ti", 0.1596, 0.863, 0.8809], ["O", 0.9875, 0.08, 0.8072], ["N", 0.1413, 0.8627, 0.8094], ["O", 0.7421, 0.3951, 0.8703], ["O", 0.6981, 0.8433, 0.6502], ["O", 0.8674, 0.3082, 0.9099], ["O", 0.3221, 0.3475, 0.6967], ["O", 0.5683, 0.5005, 0.8063], ["O", 0.4981, 0.5446, 0.9589], ["Ti", 0.3383, 0.8, 0.8383], ["O", 0.3126, 0.2048, 0.8339], ["O", 0.0353, 0.0187, 0.7087], ["N", 0.2827, 0.1271, 0.6547], ["O", 0.1681, 0.5033, 0.696], ["O", 0.8497, 0.0013, 0.7512], ["Ti", 0.4849, 0.1541, 0.9394], ["O", 0.7501, 0.058, 0.7942], ["Ti", 0.698, 0.0453, 0.7426], ["Ti", 0.6227, 0.8683, 0.8836], ["Ti", 0.8857, 0.883, 0.73], ["O", 0.234, 0.8468, 0.6499], ["O", 0.8714, 0.2461, 0.7473], ["Ti", 0.9677, 0.1696, 0.7773], ["Ti", 0.9941, 0.3433, 0.7115], ["O", 0.9406, 0.5897, 0.777], ["O", 0.3245, 0.9748, 0.8535], ["O", 0.7284, 0.6996, 0.753], ["O", 0.0834, 0.2149, 0.8615], ["O", 0.6425, 0.0303, 0.8935], ["O", 0.5056, 0.2129, 0.8053], ["B", 0.9217, 0.3781, 0.9339], ["Ti", 0.4302, 0.3132, 0.7893], ["N", 0.4778, 0.6406, 0.6985], ["Ti", 0.845, 0.9912, 0.9437], ["Ti", 0.1755, 0.0852, 0.7438], ["O", 0.0049, 0.6362, 0.7059], ["N", 0.7541, 0.8238, 0.7013], ["O", 0.1924, 0.3278, 0.6512], ["N", 0.9806, 0.4548, 0.9565]]}, "structure_after_r2scan": {"lattice_angstrom": [[9.567, 5.524, 0.0], [-9.567, 5.524, 0.0], [0.0, 0.0, 45.886]], "sites_fractional": [["Ga", 0.9996, 0.5044, 0.6096], ["Ga", 0.1725, 0.8353, 0.6113], ["Ga", 0.9981, 0.0027, 0.6124], ["Ga", 0.1661, 0.3322, 0.6112], ["Ga", 0.3315, 0.6686, 0.61], ["Ga", 0.3271, 0.1629, 0.6136], ["Ga", 0.4978, 0.5028, 0.6108], ["Ga", 0.6676, 0.8351, 0.6101], ["Ga", 0.5005, 0.0077, 0.6132], ["Ga", 0.6718, 0.3365, 0.6117], ["Ga", 0.8293, 0.6635, 0.6147], ["Ga", 0.8285, 0.1638, 0.6112], ["N", 0.167, 0.6689, 0.596], ["N", 0.3342, 0.0035, 0.5971], ["N", 0.1648, 0.166, 0.5972], ["N", 0.3302, 0.5012, 0.597], ["N", 0.5002, 0.8381, 0.5986], ["N", 0.4985, 0.3326, 0.6], ["N", 0.6671, 0.6675, 0.5972], ["N", 0.8339, 0.0013, 0.5966], ["N", 0.6665, 0.1689, 0.5968], ["N", 0.8326, 0.5036, 0.5966], ["N", 0.0002, 0.8335, 0.6006], ["N", 0.9981, 0.3334, 0.5989], ["Ga", 0.1668, 0.6674, 0.5542], ["Ga", 0.334, 0.001, 0.5551], ["Ga", 0.1667, 0.1661, 0.5551], ["Ga", 0.3328, 0.5001, 0.5547], ["Ga", 0.5003, 0.835, 0.5554], ["Ga", 0.4996, 0.3325, 0.556], ["Ga", 0.6676, 0.6667, 0.555], ["Ga", 0.8339, 0.0004, 0.5546], ["Ga", 0.6663, 0.1668, 0.5549], ["Ga", 0.8327, 0.5008, 0.5548], ["Ga", 0.9995, 0.8329, 0.5563], ["Ga", 0.9996, 0.333, 0.5553], ["N", 0.0, 0.5, 0.5409], ["N", 0.1667, 0.8333, 0.5409], ["N", 0.0, 0.0, 0.5409], ["N", 0.1667, 0.3333, 0.5409], ["N", 0.3333, 0.6667, 0.5409], ["N", 0.3333, 0.1667, 0.5409], ["N", 0.5, 0.5, 0.5409], ["N", 0.6667, 0.8333, 0.5409], ["N", 0.5, 0.0, 0.5409], ["N", 0.6667, 0.3333, 0.5409], ["N", 0.8333, 0.6667, 0.5409], ["N", 0.8333, 0.1667, 0.5409], ["Ga", 0.0, 0.5, 0.4983], ["Ga", 0.1667, 0.8333, 0.4983], ["Ga", 0.0, 0.0, 0.4983], ["Ga", 0.1667, 0.3333, 0.4983], ["Ga", 0.3333, 0.6667, 0.4983], ["Ga", 0.3333, 0.1667, 0.4983], ["Ga", 0.5, 0.5, 0.4983], ["Ga", 0.6667, 0.8333, 0.4983], ["Ga", 0.5, 0.0, 0.4983], ["Ga", 0.6667, 0.3333, 0.4983], ["Ga", 0.8333, 0.6667, 0.4983], ["Ga", 0.8333, 0.1667, 0.4983], ["N", 0.1667, 0.6667, 0.4843], ["N", 0.3333, 1.0, 0.4843], ["N", 0.1667, 0.1667, 0.4843], ["N", 0.3333, 0.5, 0.4843], ["N", 0.5, 0.8333, 0.4843], ["N", 0.5, 0.3333, 0.4843], ["N", 0.6667, 0.6667, 0.4843], ["N", 0.8333, 1.0, 0.4843], ["N", 0.6667, 0.1667, 0.4843], ["N", 0.8333, 0.5, 0.4843], ["N", 0.0, 0.8333, 0.4843], ["N", 1.0, 0.3333, 0.4843], ["Ga", 0.1667, 0.6667, 0.4417], ["Ga", 0.3333, 1.0, 0.4417], ["Ga", 0.1667, 0.1667, 0.4417], ["Ga", 0.3333, 0.5, 0.4417], ["Ga", 0.5, 0.8333, 0.4417], ["Ga", 0.5, 0.3333, 0.4417], ["Ga", 0.6667, 0.6667, 0.4417], ["Ga", 0.8333, 1.0, 0.4417], ["Ga", 0.6667, 0.1667, 0.4417], ["Ga", 0.8333, 0.5, 0.4417], ["Ga", 0.0, 0.8333, 0.4417], ["Ga", 1.0, 0.3333, 0.4417], ["N", 0.0, 0.5, 0.4277], ["N", 0.1667, 0.8333, 0.4277], ["N", 0.0, 0.0, 0.4277], ["N", 0.1667, 0.3333, 0.4277], ["N", 0.3333, 0.6667, 0.4277], ["N", 0.3333, 0.1667, 0.4277], ["N", 0.5, 0.5, 0.4277], ["N", 0.6667, 0.8333, 0.4277], ["N", 0.5, 0.0, 0.4277], ["N", 0.6667, 0.3333, 0.4277], ["N", 0.8333, 0.6667, 0.4277], ["N", 0.8333, 0.1667, 0.4277], ["Ga", 0.0, 0.5, 0.3851], ["Ga", 0.1667, 0.8333, 0.3851], ["Ga", 0.0, 0.0, 0.3851], ["Ga", 0.1667, 0.3333, 0.3851], ["Ga", 0.3333, 0.6667, 0.3851], ["Ga", 0.3333, 0.1667, 0.3851], ["Ga", 0.5, 0.5, 0.3851], ["Ga", 0.6667, 0.8333, 0.3851], ["Ga", 0.5, 0.0, 0.3851], ["Ga", 0.6667, 0.3333, 0.3851], ["Ga", 0.8333, 0.6667, 0.3851], ["Ga", 0.8333, 0.1667, 0.3851], ["N", 0.1667, 0.6667, 0.3711], ["N", 0.3333, 1.0, 0.3711], ["N", 0.1667, 0.1667, 0.3711], ["N", 0.3333, 0.5, 0.3711], ["N", 0.5, 0.8333, 0.3711], ["N", 0.5, 0.3333, 0.3711], ["N", 0.6667, 0.6667, 0.3711], ["N", 0.8333, 1.0, 0.3711], ["N", 0.6667, 0.1667, 0.3711], ["N", 0.8333, 0.5, 0.3711], ["N", 0.0, 0.8333, 0.3711], ["N", 1.0, 0.3333, 0.3711], ["H", 0.3333, 1.0, 0.3489], ["H", 0.1667, 0.1667, 0.3489], ["H", 0.3333, 0.5, 0.3489], ["H", 0.5, 0.8333, 0.3489], ["H", 0.6667, 0.6667, 0.3489], ["H", 0.6667, 0.1667, 0.3489], ["H", 0.8333, 0.5, 0.3489], ["H", 0.0, 0.8333, 0.3489], ["H", 1.0, 0.3333, 0.3489], ["Ga", 0.9977, 0.4951, 0.995], ["Ga", 0.1701, 0.8309, 0.0006], ["Ga", 0.0023, 0.9954, 0.0007], ["Ga", 0.1659, 0.3324, 0.0064], ["Ga", 0.334, 0.6676, 0.0007], ["Ga", 0.3357, 0.164, 0.9969], ["Ga", 0.5023, 0.5022, 0.9981], ["Ga", 0.6674, 0.8335, 0.0037], ["Ga", 0.5021, 0.9995, 0.9986], ["Ga", 0.6662, 0.3313, 0.9996], ["Ga", 0.8336, 0.6654, 0.9978], ["Ga", 0.8358, 0.1647, 0.0005], ["N", 0.1632, 0.6597, 0.0131], ["N", 0.336, 0.0007, 0.0142], ["N", 0.1691, 0.1653, 0.0131], ["N", 0.3344, 0.4996, 0.0137], ["N", 0.5005, 0.8343, 0.0152], ["N", 0.4977, 0.3339, 0.0127], ["N", 0.6682, 0.665, 0.0141], ["N", 0.838, 0.9987, 0.0151], ["N", 0.6695, 0.1653, 0.0136], ["N", 0.8339, 0.499, 0.0122], ["N", 0.0013, 0.8293, 0.0137], ["N", 0.9997, 0.3327, 0.0143], ["Ga", 0.1652, 0.665, 0.0558], ["Ga", 0.3341, 0.0003, 0.0561], ["Ga", 0.1676, 0.165, 0.0568], ["Ga", 0.3355, 0.5017, 0.0569], ["Ga", 0.4998, 0.8345, 0.057], ["Ga", 0.4993, 0.3333, 0.0555], ["Ga", 0.6674, 0.6657, 0.0564], ["Ga", 0.8343, 0.0003, 0.0571], ["Ga", 0.6663, 0.166, 0.0561], ["Ga", 0.8338, 0.5002, 0.0552], ["Ga", 0.9997, 0.8317, 0.0562], ["Ga", 0.9984, 0.3341, 0.0569], ["N", 0.0, 0.5, 0.0705], ["N", 0.1667, 0.8333, 0.0705], ["N", 0.0, 0.0, 0.0705], ["N", 0.1667, 0.3333, 0.0705], ["N", 0.3333, 0.6667, 0.0705], ["N", 0.3333, 0.1667, 0.0705], ["N", 0.5, 0.5, 0.0705], ["N", 0.6667, 0.8333, 0.0705], ["N", 0.5, 0.0, 0.0705], ["N", 0.6667, 0.3333, 0.0705], ["N", 0.8333, 0.6667, 0.0705], ["N", 0.8333, 0.1667, 0.0705], ["Ga", 0.0, 0.5, 0.1132], ["Ga", 0.1667, 0.8333, 0.1132], ["Ga", 0.0, 0.0, 0.1132], ["Ga", 0.1667, 0.3333, 0.1132], ["Ga", 0.3333, 0.6667, 0.1132], ["Ga", 0.3333, 0.1667, 0.1132], ["Ga", 0.5, 0.5, 0.1132], ["Ga", 0.6667, 0.8333, 0.1132], ["Ga", 0.5, 0.0, 0.1132], ["Ga", 0.6667, 0.3333, 0.1132], ["Ga", 0.8333, 0.6667, 0.1132], ["Ga", 0.8333, 0.1667, 0.1132], ["N", 0.1667, 0.6667, 0.1272], ["N", 0.3333, 1.0, 0.1272], ["N", 0.1667, 0.1667, 0.1272], ["N", 0.3333, 0.5, 0.1272], ["N", 0.5, 0.8333, 0.1272], ["N", 0.5, 0.3333, 0.1272], ["N", 0.6667, 0.6667, 0.1272], ["N", 0.8333, 1.0, 0.1272], ["N", 0.6667, 0.1667, 0.1272], ["N", 0.8333, 0.5, 0.1272], ["N", 0.0, 0.8333, 0.1272], ["N", 1.0, 0.3333, 0.1272], ["Ga", 0.1667, 0.6667, 0.1698], ["Ga", 0.3333, 1.0, 0.1698], ["Ga", 0.1667, 0.1667, 0.1698], ["Ga", 0.3333, 0.5, 0.1698], ["Ga", 0.5, 0.8333, 0.1698], ["Ga", 0.5, 0.3333, 0.1698], ["Ga", 0.6667, 0.6667, 0.1698], ["Ga", 0.8333, 1.0, 0.1698], ["Ga", 0.6667, 0.1667, 0.1698], ["Ga", 0.8333, 0.5, 0.1698], ["Ga", 0.0, 0.8333, 0.1698], ["Ga", 1.0, 0.3333, 0.1698], ["N", 0.0, 0.5, 0.1838], ["N", 0.1667, 0.8333, 0.1838], ["N", 0.0, 0.0, 0.1838], ["N", 0.1667, 0.3333, 0.1838], ["N", 0.3333, 0.6667, 0.1838], ["N", 0.3333, 0.1667, 0.1838], ["N", 0.5, 0.5, 0.1838], ["N", 0.6667, 0.8333, 0.1838], ["N", 0.5, 0.0, 0.1838], ["N", 0.6667, 0.3333, 0.1838], ["N", 0.8333, 0.6667, 0.1838], ["N", 0.8333, 0.1667, 0.1838], ["Ga", 0.0, 0.5, 0.2264], ["Ga", 0.1667, 0.8333, 0.2264], ["Ga", 0.0, 0.0, 0.2264], ["Ga", 0.1667, 0.3333, 0.2264], ["Ga", 0.3333, 0.6667, 0.2264], ["Ga", 0.3333, 0.1667, 0.2264], ["Ga", 0.5, 0.5, 0.2264], ["Ga", 0.6667, 0.8333, 0.2264], ["Ga", 0.5, 0.0, 0.2264], ["Ga", 0.6667, 0.3333, 0.2264], ["Ga", 0.8333, 0.6667, 0.2264], ["Ga", 0.8333, 0.1667, 0.2264], ["N", 0.1667, 0.6667, 0.2404], ["N", 0.3333, 1.0, 0.2404], ["N", 0.1667, 0.1667, 0.2404], ["N", 0.3333, 0.5, 0.2404], ["N", 0.5, 0.8333, 0.2404], ["N", 0.5, 0.3333, 0.2404], ["N", 0.6667, 0.6667, 0.2404], ["N", 0.8333, 1.0, 0.2404], ["N", 0.6667, 0.1667, 0.2404], ["N", 0.8333, 0.5, 0.2404], ["N", 0.0, 0.8333, 0.2404], ["N", 1.0, 0.3333, 0.2404], ["H", 0.3333, 1.0, 0.2626], ["H", 0.1667, 0.1667, 0.2626], ["H", 0.3333, 0.5, 0.2626], ["H", 0.5, 0.8333, 0.2626], ["H", 0.6667, 0.6667, 0.2626], ["H", 0.6667, 0.1667, 0.2626], ["H", 0.8333, 0.5, 0.2626], ["H", 0.0, 0.8333, 0.2626], ["H", 1.0, 0.3333, 0.2626], ["O", 0.5669, 0.8286, 0.7488], ["O", 0.0032, 0.983, 0.9596], ["O", 0.8957, 0.0416, 0.9078], ["Ti", 0.1777, 0.9794, 0.9375], ["B", 0.0252, 0.8486, 0.8242], ["Ti", 0.7326, 0.6584, 0.7916], ["O", 0.4777, 0.3384, 0.752], ["N", 0.3372, 0.6559, 0.8029], ["Ti", 0.2424, 0.4967, 0.7775], ["O", 0.7269, 0.3454, 0.6506], ["N", 0.2882, 0.9278, 0.9118], ["O", 0.3675, 0.6964, 0.9615], ["Ti", 0.4763, 0.3312, 0.7123], ["Ti", 0.8062, 0.9242, 0.8175], ["N", 0.2474, 0.7671, 0.7545], ["O", 0.1219, 0.0205, 0.9013], ["N", 0.8906, 0.7905, 0.81], ["Ti", 0.8764, 0.5206, 0.6729], ["O", 0.3103, 0.108, 0.7148], ["N", 0.3224, 0.1384, 0.9554], ["O", 0.7039, 0.1579, 0.8422], ["O", 0.1267, 0.2072, 0.7535], ["O", 0.0071, 0.5473, 0.6486], ["N", 0.4367, 0.9391, 0.8073], ["Ti", 0.9257, 0.4028, 0.7738], ["O", 0.9939, 0.1977, 0.6928], ["O", 0.5805, 0.2408, 0.9016], ["B", 0.6619, 0.3831, 0.8926], ["Ti", 0.8219, 0.9963, 0.6745], ["Ti", 0.159, 0.1783, 0.676], ["O", 0.6059, 0.5145, 0.7052], ["O", 0.5437, 0.2192, 0.6953], ["O", 0.2989, 0.7916, 0.6932], ["Ti", 0.6404, 0.1279, 0.805], ["N", 0.4912, 0.9993, 0.9571], ["O", 0.7617, 0.304, 0.7901], ["Ti", 0.3277, 0.0314, 0.8165], ["Ti", 0.0896, 0.7628, 0.7738], ["Ti", 0.66, 0.6666, 0.6729], ["N", 0.7955, 0.6279, 0.6561], ["O", 0.6229, 0.2936, 0.9611], ["O", 0.6757, 0.8505, 0.963], ["Ti", 0.4565, 0.5774, 0.8197], ["Ti", 0.9951, 0.0304, 0.8759], ["B", 0.2802, 0.7641, 0.6639], ["N", 0.3074, 0.3961, 0.8014], ["O", 0.6737, 0.4922, 0.9078], ["O", 0.7048, 0.0545, 0.7026], ["O", 0.8257, 0.6743, 0.9579], ["O", 0.1876, 0.7139, 0.8645], ["N", 0.5095, 0.0536, 0.6537], ["N", 0.7968, 0.928, 0.8567], ["O", 0.9868, 0.0332, 0.6526], ["Ti", 0.3358, 0.514, 0.6766], ["Ti", 0.3612, 0.0446, 0.6765], ["O", 0.4913, 0.7911, 0.8545], ["O", 0.0979, 0.4827, 0.746], ["Ti", 0.5335, 0.7035, 0.9415], ["O", 0.5649, 0.047, 0.7598], ["O", 0.0416, 0.3538, 0.7938], ["O", 0.692, 0.7604, 0.9121], ["O", 0.8603, 0.1414, 0.9617], ["Ti", 0.7307, 0.2201, 0.88], ["Ti", 0.8048, 0.6697, 0.9194], ["O", 0.8535, 0.3526, 0.696], ["Ti", 0.1669, 0.6486, 0.718], ["Ti", 0.2509, 0.3068, 0.8403], ["Ti", 0.6723, 0.1821, 0.6743], ["Ti", 0.5559, 0.6621, 0.7324], ["O", 0.1868, 0.8347, 0.9607], ["O", 0.4682, 0.7811, 0.9132], ["O", 0.4888, 0.5396, 0.6498], ["O", 0.7888, 0.1234, 0.6507], ["O", 0.0543, 0.8833, 0.7518], ["O", 0.9733, 0.7458, 0.9024], ["Ti", 0.357, 0.8422, 0.9382], ["Ti", 0.4215, 0.8356, 0.7728], ["O", 0.0485, 0.9067, 0.8519], ["O", 0.2794, 0.1079, 0.7793], ["O", 0.6363, 0.7453, 0.8056], ["O", 0.3935, 0.5534, 0.7525], ["O", 0.3116, 0.67, 0.6508], ["O", 0.3886, 0.4828, 0.8533], ["Ti", 0.1589, 0.8518, 0.8803], ["O", 0.9924, 0.0707, 0.8068], ["N", 0.1435, 0.8512, 0.8096], ["O", 0.7374, 0.3879, 0.869], ["O", 0.6965, 0.8389, 0.65], ["O", 0.875, 0.3121, 0.9091], ["O", 0.3189, 0.3421, 0.697], ["O", 0.5728, 0.4906, 0.8052], ["O", 0.5006, 0.5452, 0.9592], ["Ti", 0.3411, 0.7949, 0.8395], ["O", 0.3221, 0.1997, 0.8334], ["O", 0.0492, 0.0165, 0.7089], ["N", 0.282, 0.1261, 0.6546], ["O", 0.1673, 0.4963, 0.6957], ["O", 0.8601, 0.9967, 0.7507], ["Ti", 0.4951, 0.1598, 0.9397], ["O", 0.754, 0.0457, 0.7939], ["Ti", 0.6984, 0.0269, 0.7427], ["Ti", 0.633, 0.8722, 0.8834], ["Ti", 0.8934, 0.8769, 0.7297], ["O", 0.2358, 0.8464, 0.6501], ["O", 0.8778, 0.2386, 0.7474], ["Ti", 0.9761, 0.1626, 0.7768], ["Ti", 0.9942, 0.3367, 0.7119], ["O", 0.9467, 0.5811, 0.7769], ["O", 0.3243, 0.9619, 0.8534], ["O", 0.7405, 0.6993, 0.7525], ["O", 0.089, 0.206, 0.8615], ["O", 0.648, 0.033, 0.8936], ["O", 0.5103, 0.201, 0.8053], ["B", 0.928, 0.3823, 0.9332], ["Ti", 0.4321, 0.3025, 0.7904], ["N", 0.4761, 0.6504, 0.6971], ["Ti", 0.8519, 0.9958, 0.9447], ["Ti", 0.1846, 0.0777, 0.7435], ["O", 0.0059, 0.6291, 0.7063], ["N", 0.7642, 0.8263, 0.7003], ["O", 0.1902, 0.3265, 0.651], ["N", 0.985, 0.4588, 0.9561]]}, "definitions": "The barrier for holes is the channel's valence edge less the insulator's, and that for electrons is the insulator's conduction edge less the channel's. By our own rule, the glass's valence edge passes over one filled level for every 20 anions, which in oxides usually puts it 0.2 to 0.7 eV under the highest, and with nitrogen can put it further. Its conduction edge passes over up to as many empty levels that are spread over fewer than ten atoms.", "run_times": ["r²SCAN and HSE06 on the channel's crystal (4 atoms): 11 s on 16 vCPUs (Intel Xeon).", "melt, quench and vibrations of the glass with PET-MAD, 6 runs (108 atoms): 2,023 to 2,277 s each on 4 vCPUs (AMD EPYC).", "r²SCAN relaxation of the glass in the DFT code, 6 runs (108 atoms): 264 to 528 s each on 16 vCPUs (Intel Xeon).", "levels of the glass in the DFT code, once with HSE06 and twice with dielectric-dependent PBE0, 6 runs (108 atoms): 403 to 720 s each on 16 vCPUs (Intel Xeon).", "melt and quench of the insulator on the channel with PET-MAD, 10 runs (290 atoms): 807 to 1,918 s each on 16 vCPUs (AMD EPYC, Intel Xeon).", "r²SCAN relaxation of the stack in the DFT code, 10 runs (380 atoms): 521 to 1,030 s each on 16 vCPUs (Intel Xeon)."]}